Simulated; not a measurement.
{"formula": "YSb5O12", "space_group": "R-3m", "property": "spin–orbit splittings at the band edges", "method": {"name": "r²SCAN with spin–orbit coupling", "program": "dft", "known_error": "In our tests on 11 semiconductors with no atom heavier than tellurium, r²SCAN's split-off energies were typically 5% under the measured ones (in Carrier and Wei, arXiv:cond-mat/0403409), while its gaps are usually too narrow, and its spin splittings have had only one test against measurement (Sakano et al., arXiv:1205.3005)."}, "notes": ["The bands, and so the gap, were made self-consistent with spin–orbit coupling, with no atom moved.", "The crystal has an inversion, which with time reversal keeps every level twofold, so no band's spins are split.", "Coordinates of k are in the reciprocal axes of the conventional cell.", "The remaining notes are on the crystal's structure and ground state.", "The gap in r²SCAN is typically 20 to 30% too narrow, by our tests."], "structure": {"cell": {"a": 7.274, "c": 15.963}, "sites": [["Y", "3a", 0, 0, 0], ["Sb", "6c", 0, 0, 0.3539], ["Sb", "9d", 0.5, 0, 0.5], ["O", "18h", 0.1236, 0.8764, 0.1305], ["O", "18h", 0.1323, 0.8677, 0.7131]], "relaxed_in": "r²SCAN", "starting_structure": "a guess, made by putting other elements into another crystal's structure, and relaxing or resizing it with learned potentials"}, "values": {"r²SCAN_gap_without_the_coupling_eV": 3.9, "r²SCAN_gap_with_the_coupling_eV": 3.89, "valence_top_at": "zone-boundary point k = (0, 0.5, 1)", "conduction_bottom_at": "zone-boundary point k = (0.5, 0, 0.5)", "valence_spin_splitting_meV": 0, "valence_spin_splitting_coefficient_α_eV_Å": 0, "conduction_spin_splitting_meV": 0, "conduction_spin_splitting_coefficient_α_eV_Å": 0}, "ground_state": {"method": "r²SCAN", "program": "dft", "energy_above_hull_meV_per_atom": 39, "magnetic_order": "none"}, "notes_on_the_results": {"notes": ["Without the coupling, neither edge is a threefold level that lies clear of the other bands, so no split-off energy is given."]}, "run_times": {"this_property": ["r²SCAN+SOC single point with band energies (18 atoms, 50 k-points, with a search for the band edges over many further k-points): 15 s on 16 vCPUs (AMD EPYC)."]}}